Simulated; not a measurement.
{"formula": "HfSb", "space_group": "P6_3/mmc", "property": "orbital make-up of the electronic states", "method": {"name": "r²SCAN, with Löwdin's projections of the states", "program": "our DFT code", "known_error": "In our tests on 61 crystals, our DFT code and VASP agreed within 0.05 eV on a centre and 1 point on a share nine times in ten, but another choice of orbitals often changes a share by 10 to 60% of itself, and typically moves a centre by 0.1 eV, or by 0.3 for an early metal's d and 0.7 for a metal's p."}, "notes": ["Our DFT code projects the states on free atoms' orbitals, made orthogonal by Löwdin's method, and our own script averages over energy, so counts and shares are approximate.", "A shell's centre is the mean energy of the middle 80% of its filled states, over all its element's atoms, and its marks are the means around their 10% and 90% points. Its count includes its share of the bonds, so a formally empty shell has one too.", "Energies are from the Fermi level, and states are counted down to −17 eV. A shell may have gaps between its marks, so its centre is a mean and needn't be a level. Weight in a distant band can pull a mark far out, and the centre too.", "Densities of states are of both spins, and are converged to about 5%, except beside narrow peaks and in dips. Those at the Fermi level are averaged over about 0.1 eV, so beside a steep edge they take in its tail.", "The rest of the states lies in shells that aren't named, such as most elements' outer s, or in no orbital, as between the atoms. Most metals' empty p shells aren't projected on, so their neighbours' counts and shares take in part of that weight.", "These states are calculated without spin–orbit coupling, which would split Hf 5d and Sb 5p."], "values": {"filled_shells": {"Hf 5d": {"electrons_per_atom": 3.1, "centre_eV": -2.86, "lower_mark_eV": null, "upper_mark_eV": -0.4}, "Sb 5s": {"electrons_per_atom": 1.5, "centre_eV": -10.36, "lower_mark_eV": -11.3, "upper_mark_eV": -8.5}, "Sb 5p": {"electrons_per_atom": 3.7, "centre_eV": -3.63, "lower_mark_eV": -5.5, "upper_mark_eV": -2.3}}, "states_at_the_fermi_level_per_eV_per_atom": 0.52, "mean_states_per_eV_per_atom_in_ranges_from_the_fermi_level": {"−1.5 to 0 eV": 0.34, "−0.3 to 0 eV": 0.44, "0 to 0.3 eV": 0.59, "0 to 1.5 eV": 0.88}, "shares_at_the_fermi_level_percent": {"Hf 5d": 89, "Sb 5p": 4, "the rest": 7}, "states_at_the_fermi_level_per_eV_per_atom_of_its_element": {"Hf 5d": 0.93, "Sb 5s": 0.003, "Sb 5p": 0.042}}, "structure": {"cell": {"a": 4.193, "c": 6.524}, "sites": [["Hf", "2a", 0, 0, 0], ["Sb", "2c", "1/3", "2/3", 0.25]], "relaxed_in": "r²SCAN", "starting_structure": "a calculated one from the Alexandria database"}, "ground_state": {"method": "r²SCAN", "program": "our DFT code", "energy_above_hull_meV_per_atom": 31, "magnetic_order": "none"}, "notes_on_the_results": {"notes": ["Part of Hf 5d lies far down, among the s bands, which pull its lower mark down to −7.6 eV, so that isn't given as a value.", "Within 1.5 eV of the Fermi level the density of states, per eV and atom and averaged over about 0.1 eV, is highest (1.51) at the upper end of that range. Within 1.5 eV of the Fermi level it is lowest (0.19) at the lower end of that range.", "The remaining notes are on the crystal's structure and ground state.", "The crystal lies 31 meV per atom above another structure of this formula, one from the Materials Project in space group Cmcm."]}, "run_times": {"this_property": ["Our DFT code, r²SCAN single point with density of states (4 atoms, 600 k-points, 3,240-point k-mesh for the density of states): 40 s on 4 vCPUs (Intel Xeon)."]}}